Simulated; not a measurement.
{"formula": "Zr2TaB6", "space_group": "P6/mmm", "property": "optical response and colour of a metal", "method": {"name": "r²SCAN", "program": "dft", "known_error": "In our tests on 21 metals, its reflectance near 633 nm missed the measured one by 4 percentage points in the median, but by 19 to 28 in copper, TiN and AuAl₂, and in an earlier test by 38 in VN."}, "notes": ["The spectrum is that of independent particles, without local fields or spin–orbit coupling. The free electrons' damping isn't calculated, but taken as 0.1 eV. The transitions between bands are smeared by 0.1 eV, and their lifetimes, which would smooth peaks and dips, are left out.", "A reflectance is a flat surface's at normal incidence, and the colour is that of its mirror reflection in daylight. They and ε are means over polarisations. The film is free-standing and has that mean ε, and the sunlight is AM1.5G. The sphere is far smaller than the wavelength, and a value for a range is a mean over photon energy.", "The lowest plasmon is taken as the first energy at which ε₁ rises through zero with an ε₂ under 2, or under 5 if that zero is sharp. The strongest peak of energy loss can lie far higher. Over 8 eV ε₁ often grazes zero, so the plasmon can be many eV wide, and another zero could have counted. Its energy hasn't been tested against measurement."], "structure": {"cell": {"a": 5.436, "c": 3.463}, "sites": [["Zr", "2c", "1/3", "2/3", 0], ["Ta", "1a", 0, 0, 0], ["B", "6k", 0.3297, 0, 0.5]], "relaxed_in": "r²SCAN", "starting_structure": "a calculated one from the Alexandria database"}, "values": {"unscreened_plasma_energy_of_free_electrons_eV": 6.85, "polarisation_of_plasmon_and_onset": "none, as they are those of the mean ε", "lowest_plasmon_eV": 21.67, "interband_onset_eV": null, "reflectance_percent": {"450 nm": 47, "550 nm": 46, "633 nm": 50, "650 nm": 50}, "permittivity_at_633_nm": {"ε1": -0.62, "ε2": 15}, "interband_ε2": {"0.5 eV": 29, "0.75 eV": 25, "1 eV": 19, "1.25 eV": 18, "1.5 eV": 15, "2 eV": 14, "3 eV": 14, "5 eV": 8.8}, "plasmonic_quality_−ε1/ε2_at_633_nm": 0.04, "colour_CIELAB": {"L*": 74, "a*": 3, "b*": 0, "C*": 3}, "sunlight_absorbed_by_an_opaque_piece_percent": 39, "daylight_through_a_10_nm_film_percent": 30, "width_of_hyperbolic_range_eV": 0.0, "absorption_of_a_small_sphere_in_water_um2_per_um3": {"400 to 700 nm": 17, "700 to 1350 nm": 6.4}, "mean_interband_ε2_from_800_to_2500_nm": 21}, "ground_state": {"method": "r²SCAN", "program": "dft", "energy_above_hull_meV_per_atom": 13, "magnetic_order": "none"}, "notes_on_the_results": {"notes": ["The free electrons' plasma energy is 6.85 eV (6.9 across c and 6.8 along c). The mean ε₁ first rises through zero at 2.14 eV, but with an ε₂ of 14 that is too damped to count as a plasmon. The lowest zero that is sharp, or has little loss, is the plasmon at 21.67 eV.", "The mean ε₂ of the transitions between bands is already over 1 at 0.3 eV, the lowest energy that is looked at, so no onset is given. A clear window, in which it stays under 1 just above the plasmon, is looked for only where the plasmon lies under 5 eV.", "At 633 nm, by axis, ε is −1.4 + 14i across c and 0.87 + 17i along c.", "The absorption of a small sphere of it in water has no strong, clear peak between 0.5 and 5 eV, but rises to 48 μm² per μm³ by 5 eV. The sphere's plasmon needs ε₁ near −3.5 and a small ε₂.", "From 5.65 eV to 6.42 eV, ε₁ is negative for one polarisation and positive for another, and that is the widest of several such stretches. But to count as hyperbolic it has to be larger in size than ε₂ in both, and no such range is 0.05 eV wide. Within that stretch it comes nearest at 6.12 eV, where ε is 1.3 + 8.9i across c and −0.68 + 8.3i along c."]}, "run_times": {"this_property": ["r²SCAN single point with independent-particle optics (9 atoms, 832 k-points, 75 bands, k·p interpolation between the k-points): 43 s on 4 vCPUs (AMD EPYC)."]}}